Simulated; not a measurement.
{"formula": "MgS", "space_group": "R3m", "property": "surface energy and band edges", "of": {"face": "(1 0 -1 1)", "terminations": ["S, with Mg at 0.18 Å, S at 0.46 Å, Mg at 0.64 Å, S at 0.93 Å, Mg at 1.10 Å, S at 1.39 Å, Mg at 1.56 Å and S at 1.85 Å beneath it as cut", "Mg, with S at 0.17 Å, Mg at 0.46 Å, S at 0.64 Å, Mg at 0.92 Å, S at 1.10 Å, Mg at 1.39 Å, S at 1.56 Å and Mg at 1.85 Å beneath it as cut"]}, "method": {"name": "r²SCAN on a slab", "program": "dft"}, "notes": ["The cut breaks 7.7 Mg–S (2.45 Å) bonds per nm², for the two new faces together.", "The slab's two sides differ, so its energy and stress are their means, and any pair of numbers is in the order of the terminations.", "The slab is bare and stoichiometric. A learned potential (PET-OMat) chose its cut.", "The remaining notes are on the crystal's structure and ground state.", "The gap in r²SCAN is typically 20 to 30% too narrow, by our tests."], "caution": "Some of these results are doubtful; see the notes after them.", "values": {"mean_surface_energy_J_per_m2": null, "ionisation_energy_eV": null, "electron_affinity_eV": null}, "structure": {"cell": {"a": 4.022, "c": 48.572}, "sites": [["Mg", "3a", 0, 0, 0], ["Mg", "3a", 0, 0, 0.1332], ["Mg", "3a", 0, 0, 0.2663], ["Mg", "3a", 0, 0, 0.3999], ["Mg", "3a", 0, 0, 0.5331], ["S", "3a", 0, 0, 0.0505], ["S", "3a", 0, 0, 0.1837], ["S", "3a", 0, 0, 0.317], ["S", "3a", 0, 0, 0.4505], ["S", "3a", 0, 0, 0.5836]], "relaxed_in": "r²SCAN", "starting_structure": "a calculated one from the Alexandria database", "slab": {"atoms": 50, "thickness_A": 17.4, "surface_cell": {"a": 4.02, "b": 16.36, "gamma": 97.1}}}, "ground_state": {"method": "r²SCAN", "program": "dft", "energy_above_hull_meV_per_atom": 24, "magnetic_order": "none"}, "notes_on_the_results": {"notes": ["As cut, the slab has an electric field inside, from a polar cut or from charge that passes between its sides, and it wasn't relaxed. Another termination of this face needn't have one. Such a field tilts a slab's levels, and makes its energy depend on its thickness. So its figures are unreliable, and none is given as a value.", "The remaining notes are on the crystal's structure and ground state.", "The crystal lies 24 meV per atom above another structure of this formula, a measured one (COD 9008672) in space group Fm-3m."], "on_the_method": {"known_error": "None applies, since it gives no value."}}, "run_times": {"this_property": ["The learned potential PET-OMat, first guess at the structure, which DFT may not use (10 atoms): 7 s on 4 vCPUs (AMD EPYC).", "The learned potential PET-OMat, screening and relaxations of candidate slabs, 5 runs (at most 128 atoms): from 62 s (1 face) to 5.1 min (14 faces) on 16 vCPUs (AMD EPYC), summing to 11 min.", "r²SCAN relaxation in a fixed cell, 6 runs (cell with vacuum): from 12 s (60 atoms, 3 k-points, 4 steps) to 74 s (100 atoms, 2 k-points, 5 steps) on 16 vCPUs, summing to 3.5 min.", "r²SCAN single point, 24 runs: from 8 s (60 atoms, 2 k-points, cell with vacuum) to 6.0 min (100 atoms, 28 k-points, cell with vacuum) on 16 vCPUs, summing to 33 min.", "r²SCAN single point, 6 runs: from 14 s (10 atoms, 72 k-points) to 45 s (60 atoms, 2 k-points, cell with vacuum) on 4 vCPUs (Intel Xeon), summing to 2.8 min.", "r²SCAN single point with band energies, 3 runs (6 k-points, bands at 17 k-points, cell with vacuum): from 1.8 min to 5.3 min (both of those: 100 atoms) on 16 vCPUs, summing to 11 min.", "r²SCAN single point with band energies, 2 runs (10 atoms, bands at 1 k-point): 8 s (25 k-points) and 9 s (49 k-points) on 4 vCPUs (Intel Xeon).", "HSE06 single point with band energies (10 atoms, 25 k-points, bands at 1 k-point): 9 s on 16 vCPUs (Intel Xeon).", "HSE06 single point, 3 runs (60 atoms, 2 k-points, cell with vacuum): 50 s to 1.9 min each on 16 vCPUs, summing to 4.1 min.", "Together these used 17 vCPU-hours.", "These runs were for 8 cuts of its faces together."]}}